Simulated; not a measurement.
{"formula": "SrFe2O4", "space_group": "P2_1/c", "property": "dielectric response", "method": {"name": "r²SCAN+U (U = 2.5 eV on Fe) finite displacements for the vibrations and the Born charges, by forces and Berry phases, and HSE06 perturbation theory for the electronic permittivity, at 0 K, in its magnetic order", "program": "dft", "known_error": "In our tests of this method on magnetic insulators in which HSE06 gave a value, most of them with a U, the electronic permittivity was typically 5% from the measured one (12 crystals, whose mean errors reached 10%), and the static one typically 7% (15, many measured at room temperature, whose mean errors reached 21%)."}, "notes": ["Perturbation theory here doesn't take r²SCAN with spin, so the electronic permittivity is HSE06's, on the same structure.", "The indices and the reflectance, at normal incidence, hold well below the gap and above the vibrations, and the polarisability is by Clausius and Mossotti's relation. A single permittivity is a mean over directions, and the single index and the reflectance follow from the mean electronic permittivity. The principal indices are listed lowest first, and the birefringence is their spread.", "Tensors have x along a and y in the plane of a and b, and a Born tensor is that of the atom at its site's listed position, with a row for each direction of the field. An element's sites are numbered in the structure's order.", "The listed frequencies are harmonic, at Γ and transverse, with each degenerate set given once. Stability away from Γ wasn't calculated.", "The remaining notes are on the crystal's structure and ground state.", "In our tests on oxides, the gap in r²SCAN with a U missed measured ones by 0.5 eV on average, and was about as often too wide as too narrow.", "r²SCAN+U can choose the wrong magnetic order, or give one to a crystal that really has none."], "structure": {"cell": {"a": 8.098, "b": 10.903, "c": 12.066, "beta": 130.72}, "sites": [["Sr", "4e", 0.2087, 0.1546, 0.2055], ["Sr", "4e", 0.228, 0.6075, 0.2341], ["Fe", "4e", 0.1631, 0.1129, 0.9068], ["Fe", "4e", 0.2529, 0.6143, 0.931], ["Fe", "4e", 0.3432, 0.1385, 0.5671], ["Fe", "4e", 0.3923, 0.6356, 0.5923], ["O", "4e", 0.0783, 0.5296, 0.7527], ["O", "4e", 0.0957, 0.2404, 0.4512], ["O", "4e", 0.1767, 0.7165, 0.4121], ["O", "4e", 0.2482, 0.5199, 0.0585], ["O", "4e", 0.304, 0.0248, 0.0809], ["O", "4e", 0.332, 0.1153, 0.8519], ["O", "4e", 0.4568, 0.1345, 0.4763], ["O", "4e", 0.4675, 0.7232, 0.7531]], "relaxed_in": "r²SCAN+U (U = 2.5 eV on Fe)", "starting_structure": "a measured one from the Crystallography Open Database"}, "values": {"static_permittivity": 12.3, "electronic_permittivity": 3.89, "ionic_permittivity": 8.44, "refractive_index": 1.97, "principal_refractive_indices": [1.933, 1.985, 1.995], "birefringence": 0.062, "reflectance_below_the_gap": 0.107, "electronic_polarisability_Å3_per_formula_unit": 11.8, "static_permittivity_tensor": [[13.0, 0, 2.6], [0, 12.1, 0], [2.6, 0, 11.8]], "electronic_permittivity_tensor": [[3.74, 0, 0.03], [0, 3.98, 0], [0.03, 0, 3.94]], "born_charges_e": [{"site": "Sr1", "mean": 2.59, "tensor": [[2.68, 0.17, -0.23], [0.18, 2.47, -0.01], [-0.08, 0.04, 2.62]]}, {"site": "Sr2", "mean": 2.6, "tensor": [[2.68, -0.2, -0.01], [-0.01, 2.61, -0.02], [-0.1, -0.08, 2.52]]}, {"site": "Fe1", "mean": 2.77, "tensor": [[2.56, 0.07, 0.1], [-0.23, 2.72, -0.06], [-0.08, 0.44, 3.04]]}, {"site": "Fe2", "mean": 2.83, "tensor": [[2.46, 0.39, 0.68], [0.29, 3.18, -0.25], [0, 0.29, 2.84]]}, {"site": "Fe3", "mean": 2.69, "tensor": [[2.39, -0.24, -0.51], [-0.16, 2.98, -0.03], [0.17, 0.4, 2.7]]}, {"site": "Fe4", "mean": 2.79, "tensor": [[2.53, -0.14, -0.01], [0.06, 2.99, -0.3], [0.1, 0.41, 2.85]]}, {"site": "O1", "mean": -2.08, "tensor": [[-1.5, 0.31, -1.03], [0.27, -1.78, -0.04], [-0.45, -0.05, -2.98]]}, {"site": "O2", "mean": -2.08, "tensor": [[-1.78, -0.2, -0.31], [-0.07, -2.65, 0.5], [-0.25, 0.49, -1.82]]}, {"site": "O3", "mean": -2.08, "tensor": [[-1.55, -0.18, -0.42], [-0.17, -2.65, 0.46], [-0.21, 0.43, -2.06]]}, {"site": "O4", "mean": -2.11, "tensor": [[-1.8, 0.21, 0.58], [0.09, -2.72, 0.42], [0.53, 0.47, -1.8]]}, {"site": "O5", "mean": -2.04, "tensor": [[-1.42, 0.44, 0.29], [0.4, -2.69, 0.58], [0.07, 0.62, -1.99]]}, {"site": "O6", "mean": -1.91, "tensor": [[-2.97, -0.16, 0.04], [-0.07, -1.44, -0.06], [-0.01, -0.09, -1.31]]}, {"site": "O7", "mean": -1.9, "tensor": [[-2.76, 0.11, 0], [0.05, -1.23, 0.1], [-0.01, 0.02, -1.71]]}, {"site": "O8", "mean": -2.07, "tensor": [[-1.52, 0.21, 0.85], [0.23, -1.78, -0.01], [0.33, -0.05, -2.9]]}], "infrared_active_frequencies_cm-1": [37, 63, 66, 67, 77, 93, 98, 102, 109, 111, 114, 115, 117, 123, 129, 135, 138, 145, 155, 158, 165, 166, 174, 177, 182, 184, 192, 195, 200, 208, 209, 210, 213, 218, 226, 229, 239, 246, 249, 254, 255, 262, 263, 274, 275, 289, 305, 323, 329, 373, 376, 461, 467, 470, 471, 485, 492, 497, 501, 519, 520, 545, 546, 558, 561, 578, 578, 584, 591, 603, 613, 626, 629, 674, 682, 710, 719, 733, 740, 753, 764], "permittivity_that_each_adds": [0.26, 0.32, 1.98, 0.06, 0.0, 0.0, 0.07, 0.12, 0.11, 0.41, 0.23, 0.01, 0.14, 0.02, 0.01, 0.06, 0.27, 0.39, 0.55, 0.07, 0.14, 0.0, 0.0, 0.21, 0.04, 0.09, 0.09, 0.03, 0.01, 0.03, 0.0, 0.01, 0.03, 0.0, 0.0, 0.07, 0.01, 0.02, 0.04, 0.03, 0.03, 0.02, 0.07, 0.17, 0.04, 0.05, 0.04, 0.02, 0.02, 0.0, 0.07, 0.11, 0.01, 0.02, 0.01, 0.22, 0.11, 0.03, 0.23, 0.03, 0.06, 0.01, 0.03, 0.05, 0.15, 0.07, 0.01, 0.29, 0.01, 0.0, 0.19, 0.01, 0.22, 0.02, 0.0, 0.01, 0.0, 0.0, 0.01, 0.06, 0.0], "other_optical_frequencies_cm-1": [45, 51, 52, 72, 74, 82, 86, 93, 93, 100, 102, 111, 116, 118, 118, 121, 126, 128, 129, 133, 137, 145, 146, 165, 174, 179, 180, 183, 191, 194, 195, 201, 204, 206, 213, 221, 222, 230, 239, 240, 248, 250, 261, 265, 292, 292, 297, 301, 309, 329, 332, 338, 367, 374, 468, 474, 483, 486, 487, 498, 501, 513, 515, 523, 527, 553, 561, 561, 565, 584, 586, 596, 598, 621, 629, 642, 643, 668, 685, 703, 724, 733, 742, 754], "highest_polar_longitudinal_frequency_cm-1": 787}, "ground_state": {"method": "r²SCAN+U", "program": "dft", "energy_above_hull_meV_per_atom": 2, "magnetic_order": "antiferromagnetic"}, "notes_on_the_results": {"notes": ["Of the 8.44 that the ions add to the mean permittivity, 1.98 comes from the vibration at 66 cm⁻¹ (kinetic energy 62% Sr, 23% O and 15% Fe). The lowest vibration that adds 0.1 or more is at 37 cm⁻¹ (38% O, 32% Fe and 30% Sr), and adds 0.26. The polar vibrations' mean frequency, weighted by what each adds and taken over inverse squares, is 95 cm⁻¹.", "The lowest optical vibration's kinetic energy is 38% O, 32% Fe and 30% Sr, and the highest one's 90% O and 10% Fe.", "The structure's symmetry forbids piezoelectricity.", "For comparison, the crystal was relaxed again and calculated wholly in PBEsol, with a U of 3.5 eV on Fe. Its volume there is 1.9% smaller. Its gap on the k-mesh is then 2.75 eV. That gives a mean electronic permittivity of 4.83 and a static one of 13.7, with the lowest vibration at 38 cm⁻¹. That relaxation, and any run in PBEsol with phonons or Berry phases, count in this record's times, but not in its values."]}, "run_times": {"this_property": ["r²SCAN+U finite-difference Γ-point phonons with their ground state (56 atoms, 16 k-points, spin-polarised): 85 min on 16 vCPUs (AMD EPYC).", "r²SCAN+U single point with Berry-phase polarisation, 85 runs (56 atoms, 3×3×3 k-mesh, spin-polarised): 49 s to 2.1 min each on 16 vCPUs, summing to 1.9 h.", "HSE06 single point (56 atoms, 4 k-points, spin-polarised): 1.9 min on 16 vCPUs (AMD EPYC).", "HSE06 DFPT permittivity and Born charges with their ground state (56 atoms, 4 k-points, further k-points of its own for the field's response, spin-polarised): 20 min on 32 vCPUs (AMD EPYC).", "PBEsol+U single point, 2 runs (56 atoms, spin-polarised): 25 s (16 k-points) and 57 s (48 k-points) on 16 vCPUs (AMD EPYC).", "PBEsol+U relaxation (56 atoms, 16 k-points, spin-polarised, 5 steps): 54 s on 16 vCPUs (AMD EPYC).", "PBEsol+U single point with band energies, 3 runs (56 atoms, 48 k-points, spin-polarised): from 92 s (bands at 34 k-points) to 2.9 min (bands at 78 k-points) on 16 vCPUs (AMD EPYC), summing to 7.2 min.", "PBEsol+U DFPT Γ-point phonons, permittivity and Born charges with their ground state (56 atoms, 24 k-points, further k-points of its own for the field's response, spin-polarised): 58 min on 16 vCPUs (AMD EPYC).", "Together these used 82 vCPU-hours."]}}